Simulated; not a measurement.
{"formula": "BaSrNiWO6", "space_group": "F-43m", "property": "magnetic ground state among collinear orders", "method": {"name": "r²SCAN+U (U = 2.4 eV on Ni and 3 eV on W)", "program": "dft", "known_error": "On oxides and halides with a U in our tests, it told rightly whether a magnet has a net moment or is an antiferromagnet in 158 of 184, missed measured ordered moments by 0.3 μB on average, and gave an order to 10 of 11 that really have none. Its competing phases and elements may have used one too. Put on one zero, their energies agreed within 0.13 meV per atom in nine of ten, but about one magnetic run in fifty ended in another state."}, "notes": ["The moments are spins alone, and a site's is that within a sphere whose radius is about 0.4 of its atom's shortest bond.", "The values with spin–orbit coupling rest on a further run, with no atom moved and the spins started along c. All the others leave it out.", "In our tests on oxides of divalent Mn or Ni, the gap in r²SCAN with a U was mostly too narrow, by up to 1.8 eV."], "caution": "Some of these results are doubtful; see the notes after them.", "structure": {"cell": {"a": 7.997}, "sites": [["Ba", "4a", 0, 0, 0], ["Sr", "4b", 0.5, 0.5, 0.5], ["Ni", "4c", 0.25, 0.25, 0.25], ["W", "4d", 0.75, 0.75, 0.75], ["O", "24g", 0.5098, 0.25, 0.25]], "relaxed_in": "r²SCAN+U (U = 2.4 eV on Ni and 3 eV on W)", "starting_structure": "a calculated one from the Materials Project"}, "values": {"magnetic_order": "antiferromagnetic", "kind_of_order_is_decided_in_this_method": true, "net_moment_μB_per_formula_unit": 0.0, "site_moments_μB": {"Ni": [1.72, -1.72]}, "with_spin_orbit": {"sizes_of_spin_moments_μB": {"Ni": 1.72}}, "without_it_on_the_same_k_points": {"sizes_of_spin_moments_μB": {"Ni": 1.72}}, "list_of_orders": [{"order": "the ground state's order (spins opposed in half of the Ni–Ni pairs at 5.65 Å)", "energy_meV_per_magnetic_atom": -13.1}, {"order": "spins opposed in 2/3 of the Ni–Ni pairs at 5.65 Å", "energy_meV_per_magnetic_atom": -0.6}, {"order": "parallel spins", "energy_meV_per_magnetic_atom": 0}, {"order": "no moments", "energy_meV_per_magnetic_atom": 2503}]}, "ground_state": {"method": "r²SCAN+U", "program": "dft", "energy_above_hull_meV_per_atom": 11}, "notes_on_the_results": {"notes": ["By their coarse meshes of k-points, the list's energies can be several meV off.", "Spins are opposed in half of the Ni–Ni pairs at 5.65 Å and in all at 8.00 Å. The spins form alternating (111) layers, 4.6 Å apart.", "This is the lowest state found from four collinear starts. The list's distances and energies, per Ni, are from rougher runs with fewer k-points, on the structure relaxed from parallel spins. With the full k-points, and relaxed only where that promised a gain, this state lies 13.1 meV per Ni below parallel spins. Relaxing this order promised next to no gain, so its structure is the one to which the parallel start relaxed. In the list, the state at +2503 is a metal."]}}